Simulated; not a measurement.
{"formula": "Ca5AuPb4", "space_group": "P4/mmm", "property": "optical response and colour of a metal", "method": {"name": "r²SCAN", "program": "dft", "known_error": "In our tests on 21 metals, its reflectance near 633 nm missed the measured one by 4 percentage points in the median, but by 19 to 28 in copper, TiN and AuAl₂, and in an earlier test by 38 in VN."}, "notes": ["The spectrum is that of independent particles, without local fields or spin–orbit coupling. The free electrons' damping isn't calculated, but taken as 0.1 eV. The transitions between bands are smeared by 0.1 eV, and their lifetimes, which would smooth peaks and dips, are left out.", "A reflectance is a flat surface's at normal incidence, and the colour is that of its mirror reflection in daylight. They and ε are means over polarisations. The film is free-standing and has that mean ε, and the sunlight is AM1.5G. The sphere is far smaller than the wavelength, and a value for a range is a mean over photon energy. The dip is the lowest clear local minimum from 390 to 750 nm, and its place is only rough.", "The lowest plasmon is taken as the first energy at which ε₁ rises through zero with an ε₂ under 2, or under 5 if that zero is sharp. The strongest peak of energy loss can lie far higher. Over 8 eV ε₁ often grazes zero, so the plasmon can be many eV wide, and another zero could have counted. Its energy hasn't been tested against measurement."], "structure": {"cell": {"a": 3.62, "c": 21.588}, "sites": [["Ca", "1a", 0, 0, 0], ["Ca", "2g", 0, 0, 0.2095], ["Ca", "2g", 0, 0, 0.4162], ["Au", "1d", 0.5, 0.5, 0.5], ["Pb", "2h", 0.5, 0.5, 0.1048], ["Pb", "2h", 0.5, 0.5, 0.3138]], "relaxed_in": "r²SCAN", "starting_structure": "a calculated one from the Alexandria database"}, "values": {"unscreened_plasma_energy_of_free_electrons_eV": 5.83, "least_unscreened_plasma_energy_over_polarisations_eV": 2.17, "polarisation_of_plasmon_and_onset": "across c", "lowest_plasmon_eV": 11.03, "interband_onset_eV": null, "reflectance_percent": {"450 nm": 36, "550 nm": 64, "633 nm": 74, "650 nm": 75}, "permittivity_at_633_nm": {"ε1": -8.7, "ε2": 8.0}, "dip_in_reflectance": {"wavelength_nm": 450, "reflectance_percent": 36}, "interband_ε2": {"0.5 eV": 45, "0.75 eV": 35, "1 eV": 21, "1.25 eV": 14, "1.5 eV": 12, "2 eV": 7.4, "3 eV": 7.9, "5 eV": 5.9}, "plasmonic_quality_−ε1/ε2_at_633_nm": 1.1, "colour_CIELAB": {"L*": 84, "a*": 0, "b*": 25, "C*": 25}, "sunlight_absorbed_by_an_opaque_piece_percent": 30, "daylight_through_a_10_nm_film_percent": 49, "width_of_hyperbolic_range_eV": 0.0, "absorption_of_a_small_sphere_in_water_um2_per_um3": {"400 to 700 nm": 33, "700 to 1350 nm": 3.0}, "mean_interband_ε2_from_800_to_2500_nm": 23}, "ground_state": {"method": "r²SCAN", "program": "dft", "energy_above_hull_meV_per_atom": 3, "magnetic_order": "none"}, "notes_on_the_results": {"notes": ["The free electrons' plasma energy is 5.83 eV (7.0 across c and 2.2 along c). The plasmon is given for light polarised across c, where the crystal conducts best. That polarisation's ε₁ first rises through zero at 2.72 eV, but with an ε₂ of 4.9 that is too damped to count as a plasmon. With such a loss a zero counts only if its width is under a fifth of its energy, and this one's width is 0.91 eV. The lowest zero that is sharp, or has little loss, is the plasmon at 11.03 eV.", "Up to 8 eV, the mean ε₂ of the transitions between bands has a local peak of 7.8 at 3.1 eV. For light polarised across c, the ε₂ of the transitions between bands is already over 1 at 0.3 eV, the lowest energy that is looked at, so no onset is given. A clear window, in which it stays under 1 just above the plasmon, is looked for only where the plasmon lies under 5 eV.", "At 633 nm, by axis, ε is −11 + 4.0i across c and −4.4 + 16i along c. Depending on the polarisation, it reflects 83% across c and 56% along c, a contrast of 26 points by the unrounded values.", "Between 0.5 and 5 eV, a small sphere of it in water absorbs with its most prominent peak at 2.47 eV, where its cross-section for each volume is 57 μm² per μm³ and ε is −3.4 + 3.5i for the polarisation that absorbs most. By 5 eV that cross-section has risen further, to 88. The sphere's plasmon needs ε₁ near −3.5 and a small ε₂.", "From 0.55 eV to 1.48 eV, ε₁ is negative for one polarisation and positive for another, and that is the widest of several such stretches. But to count as hyperbolic it has to be larger in size than ε₂ in both, and no such range is 0.05 eV wide. Within that stretch it comes nearest at 0.76 eV, where ε is −95 + 48i across c and 15 + 31i along c."]}, "run_times": {"this_property": ["r²SCAN single point with independent-particle optics (10 atoms, 200 k-points, 100-point k-mesh for the optics, 168 bands, k·p interpolation between the k-points): 3.0 min on 4 vCPUs (Intel Xeon)."]}}